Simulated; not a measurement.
{"material": "amorphous Si₃N₄", "defect": "interstitial C", "method": "These results are calculated by density functional theory, in the hybrid HSE06 unless a key names another functional. The film is modelled by 6 periodic cells, with no surface, which were chosen from 32 for a low energy, a wide gap and few dangling bonds. First learned NEP potentials quenched them from the melt at about 20 K/ps and a chosen density, with springs against gas molecules, and the learned PET-MAD-S 1.6 annealed those. r²SCAN then aged each by keeping whichever of over 100 local disturbances lowered it, and r²SCAN+rVV10 relaxed it to zero stress. Plain r²SCAN then relaxed its atoms once more. Each site is a random hollow of a cell. The film only relaxes about the defect, and isn't melted or annealed with it, so an impurity that was there during growth may be bonded otherwise. The search can move the defect by a bond or more, and to another place at each charge. Our plane-wave PAW DFT code relaxed each charge at fixed volume and spin, first in r²SCAN (500 eV) from distorted starts and from the neighbouring charges' structures, and then in HSE06 (450 eV) from the best of those, and at some sites also from the bond that two holes make in the cell with nothing added, at Γ. Spin–orbit coupling and zero-point motion are left out. Charged cells have Kumagai and Oba's correction, and vertical levels that of Gake et al., both in our own code, with the film's dielectric constants from perturbation theory in r²SCAN, at Γ in one to three of its cells. A carrier that is trapped away from the defect gets a point charge of its own, even in a neutral cell. Where such a neutral has one pair and no spin, the defect's point charge is shifted by the dipole of the ions' moves. With a distant carrier the correction is rough, and can be off by more than the error stated below.", "known_error": "In our tests, mostly on vacancies, H and main-group guests in oxides and nitrides, a site's thermodynamic level in HSE06 moved by 0.05 eV in VASP at the same structures (root mean square), by 0.2 in a cell four times as large, and by 0.2 with 60% more starts, which moved a mean of six sites by 0.1. Most hardly moved, and a few by 1 eV or more. Those starts moved HSE06's vertical levels by 0.4 eV, and formation energies in both HSE06 and r²SCAN by 0.2, apart from two sites in Si₃N₄. Where we compared them, HSE06's gaps of such cells lay from about 1.5 eV under measured ones (SiO₂ and AlN) to about 1 over (Nb₂O₅), so whether a level near an edge is in a real film's gap isn't settled.", "check_against_measurements": "We found no measured level of an identified defect in an amorphous nitride. In HSE06, eleven vertical levels in amorphous oxides were 0.9 eV from measured absorption, photoemission and detrapping energies (root mean square), which misses our bar of 0.6, though an absorption also has the attraction that these leave out. The error in a change was 1.2 eV, against 2.1 for predicting none. HSE06's thermodynamic levels in two silicate glasses failed against redox potentials in melts: under 80% of pairs were in order, and changes were worse than predicting none. A melt compensates each charge and these cells don't, and the errors follow the defect's charge, by about 1 eV for each unit.", "definitions": "A level is the Fermi level at which two relaxed charges are equal in energy, whatever barrier lies between them. A vertical level keeps the atoms of its first charge, and has no attraction between electron and hole. Each method's edges are its own highest filled and lowest empty levels of the same cell with nothing added. They can be tail states, and they and the film's own traps can lie on the miscoordinated atoms that a fast quench leaves. U is the level at which a charge gains an electron less that at which it loses one. It is given only at sites where every carrier is on or beside the defect, and the spin on the C changes in both steps with no bond between anions made or broken, so its mean needn't be the difference of the mean levels. A carrier counts as spread if under about half of it lies in a sphere of 15 atoms' volume. So small a cell can't hold a shallow, hydrogen-like state. A state with no unpaired electron is spin-restricted. Some vertical levels' final states were also tried with two unpaired electrons, of parallel or opposed spins, and the lowest that is on or beside the defect counts. Each method has its own state of each charge, which is the lowest that it found before any correction, except that one with a spread carrier has to be 0.7 eV lower to count, and one with a carrier trapped elsewhere 0.5 eV. Charges that weren't tried can be lower, as the film itself can trap further carriers. A bond is any contact within 0.45 Å of the covalent radii's sum that no third atom bridges at over 80°. But two cations, or two anions, that have two N or O neighbours in common count as bonded only if they share a filled orbital near the gap. Formation energies have the Fermi level at the method's own valence edge, and exchange atoms with graphite. They leave out what the glass itself gained, where undoing the defect shows a gain. If the C held all the change, its formal valence would be the charge. An atom's spin or share is that in its Voronoi cell. Where a state lists contacts between the film's cations, two that have an N or O neighbour in common appear only if they share a filled orbital near the gap. A real bond can be missing from that list.", "charges_tried": ["+3", "+2", "+1", "0", "−1", "−2", "−3"], "charges_left_out_as_too_large_for_the_cell": ["+4", "−4"], "site": "6 of 6", "place_angstrom": [3.6, 6.97, 6.92], "the_host_cells_atoms_by_number_of_bonds_in_r2scan": {"N": {"2": 1, "3": 60, "4": 3}, "Si": {"4": 46, "5": 2}}, "structure_before_relaxing_made_from_the_r2scan_host": {"lattice_angstrom": [[10.866, -0.088, 0.295], [-0.088, 10.494, 0.04], [0.295, 0.04, 10.724]], "positions_angstrom": {"N1": [0.56, 8.47, 8.02], "N2": [6.77, 1.31, 4.65], "N3": [5.46, 4.02, 6.15], "N4": [11.08, 0.32, 6.67], "N5": [6.6, 5.44, 7.87], "N6": [0.58, 2.93, 6.94], "N7": [1.44, 10.17, 0.39], "N8": [7.88, 6.0, 10.3], "N9": [8.5, 2.17, 2.71], "N10": [9.16, 0.1, 4.57], "N11": [7.4, 5.54, 5.11], "N12": [8.8, 4.0, 6.97], "N13": [10.14, 1.67, 0.5], "N14": [2.56, 9.46, 6.2], "N15": [0.53, 8.18, 5.36], "N16": [10.78, 8.97, 2.85], "N17": [2.85, 3.93, 5.92], "N18": [7.27, 5.29, 2.46], "N19": [3.77, 9.6, 8.88], "N20": [6.74, 8.08, 8.52], "N21": [9.9, 2.83, 4.82], "N22": [2.49, 5.02, 10.79], "N23": [3.82, 8.86, 0.98], "N24": [2.73, 0.16, 2.77], "N25": [8.17, 10.1, 2.03], "N26": [4.64, 6.51, 2.17], "N27": [5.17, 9.72, 3.69], "N28": [9.37, 2.07, 8.68], "N29": [5.74, 4.02, 1.01], "N30": [5.74, 1.39, 2.04], "N31": [5.2, 10.49, 7.02], "N32": [3.22, 2.82, 1.86], "N33": [2.08, 2.42, 10.16], "N34": [2.97, 1.57, 7.5], "N35": [4.16, 4.04, 8.75], "N36": [0.48, 3.46, 2.01], "N37": [10.99, 0.88, 2.86], "N38": [0.36, 0.39, 8.91], "N39": [8.87, 3.8, 0.54], "N40": [10.94, 6.4, 10.22], "N41": [3.0, 8.14, 3.52], "N42": [2.31, 6.0, 8.01], "N43": [2.71, 6.46, 5.18], "N44": [4.73, 4.79, 3.91], "N45": [5.19, 7.09, 4.96], "N46": [8.89, 6.88, 6.83], "N47": [2.33, 7.55, 10.11], "N48": [9.02, 7.32, 1.6], "N49": [9.65, 6.61, 4.09], "N50": [7.03, 9.1, 5.88], "N51": [7.68, 1.71, 10.8], "N52": [6.64, 2.66, 8.36], "N53": [9.05, 9.47, 7.54], "N54": [0.88, 6.53, 1.98], "N55": [0.31, 5.39, 5.89], "N56": [9.08, 8.6, 9.98], "N57": [6.46, 8.27, 0.68], "N58": [6.57, 10.36, 9.38], "N59": [4.82, 1.87, 10.21], "N60": [4.96, 6.52, 9.99], "N61": [7.26, 7.85, 3.43], "N62": [4.25, 1.96, 4.33], "N63": [1.7, 2.18, 4.42], "N64": [8.2, 1.24, 6.52], "Si65": [0.89, 9.34, 6.56], "Si66": [2.95, 9.13, 10.43], "Si67": [10.32, 6.74, 5.67], "Si68": [1.88, 3.47, 0.88], "Si69": [6.73, 0.32, 6.06], "Si70": [2.07, 5.41, 6.33], "Si71": [3.76, 9.37, 2.68], "Si72": [5.75, 5.49, 5.22], "Si73": [10.85, 1.45, 8.01], "Si74": [4.27, 3.53, 5.05], "Si75": [6.41, 1.53, 9.67], "Si76": [9.79, 2.87, 1.7], "Si77": [5.62, 3.99, 7.84], "Si78": [1.17, 6.35, 0.41], "Si79": [3.48, 2.45, 9.13], "Si80": [1.11, 10.22, 2.11], "Si81": [9.62, 10.22, 3.07], "Si82": [3.46, 5.54, 9.41], "Si83": [9.39, 6.96, 10.65], "Si84": [1.24, 7.14, 8.8], "Si85": [5.44, 9.52, 8.44], "Si86": [6.53, 6.42, 9.26], "Si87": [8.01, 6.3, 3.68], "Si88": [8.48, 1.75, 4.43], "Si89": [5.54, 5.07, 2.37], "Si90": [2.92, 1.78, 3.28], "Si91": [7.44, 4.7, 0.83], "Si92": [7.69, 8.43, 1.91], "Si93": [6.12, 8.46, 4.52], "Si94": [4.84, 7.47, 0.77], "Si95": [11.19, 2.34, 3.77], "Si96": [7.95, 5.44, 6.74], "Si97": [9.18, 2.37, 10.31], "Si98": [10.43, 7.3, 2.68], "Si99": [4.79, 2.54, 1.08], "Si100": [10.35, 3.78, 6.24], "Si101": [3.87, 6.66, 3.83], "Si102": [8.17, 2.56, 7.61], "Si103": [7.41, 8.99, 9.97], "Si104": [7.93, 8.29, 7.11], "Si105": [7.45, 1.14, 1.7], "Si106": [10.16, 9.35, 8.9], "Si107": [2.25, 8.09, 5.03], "Si108": [3.48, 10.44, 7.3], "Si109": [5.49, 0.96, 3.66], "Si110": [2.04, 2.47, 6.17], "Si111": [0.99, 1.05, 10.33], "Si112": [9.46, 0.06, 6.2], "C113": [3.6, 6.97, 6.92]}}, "gap_in_hse06_ev": 3.91, "gap_in_r2scan_ev": 3.02, "levels": [{"charges": "+3/+2", "above_valence_edge_in_hse06_ev": -0.32, "below_conduction_edge_in_hse06_ev": 4.23, "above_valence_edge_in_r2scan_ev": -0.65, "notes_on_hse06": ["Here it lies below the valence edge, so charge +3 is at best metastable.", "Here a carrier lies mainly on the film's atoms beyond the defect's first neighbours at charge +3, in a trap that the film has anyway or that the defect made."]}, {"charges": "+2/+1", "above_valence_edge_in_hse06_ev": 0.92, "below_conduction_edge_in_hse06_ev": 2.99, "above_valence_edge_in_r2scan_ev": 0.12}, {"charges": "+1/0", "above_valence_edge_in_hse06_ev": 0.86, "below_conduction_edge_in_hse06_ev": 3.05, "above_valence_edge_in_r2scan_ev": 0.34}, {"charges": "0/−1", "above_valence_edge_in_hse06_ev": 3.11, "below_conduction_edge_in_hse06_ev": 0.8, "above_valence_edge_in_r2scan_ev": 2.41}, {"charges": "−1/−2", "above_valence_edge_in_hse06_ev": 2.84, "below_conduction_edge_in_hse06_ev": 1.08, "above_valence_edge_in_r2scan_ev": 2.26}, {"charges": "−2/−3", "above_valence_edge_in_hse06_ev": null, "below_conduction_edge_in_hse06_ev": null, "above_valence_edge_in_r2scan_ev": 3.28, "notes_on_hse06": ["Here there is no value, as our model of point charges can't reliably place the carriers of charge −3."]}, {"charges": "+2/0", "above_valence_edge_in_hse06_ev": 0.89, "below_conduction_edge_in_hse06_ev": 3.02, "above_valence_edge_in_r2scan_ev": 0.23}, {"charges": "0/−2", "above_valence_edge_in_hse06_ev": 2.97, "below_conduction_edge_in_hse06_ev": 0.94, "above_valence_edge_in_r2scan_ev": 2.33}], "vertical_levels": [{"from_charge": "+2", "to_charge": "+1", "above_valence_edge_in_hse06_ev": 2.02, "below_conduction_edge_in_hse06_ev": 1.9}, {"from_charge": "+1", "to_charge": "0", "above_valence_edge_in_hse06_ev": 2.45, "below_conduction_edge_in_hse06_ev": 1.46}, {"from_charge": "0", "to_charge": "+1", "above_valence_edge_in_hse06_ev": -0.04, "below_conduction_edge_in_hse06_ev": 3.96, "notes_on_hse06": ["Here it lies within the valence band."]}, {"from_charge": "0", "to_charge": "−1", "above_valence_edge_in_hse06_ev": 4.01, "below_conduction_edge_in_hse06_ev": -0.09, "notes_on_hse06": ["Here it lies within the conduction band."]}, {"from_charge": "−1", "to_charge": "0", "above_valence_edge_in_hse06_ev": 2.07, "below_conduction_edge_in_hse06_ev": 1.84}, {"from_charge": "−2", "to_charge": "−3", "above_valence_edge_in_hse06_ev": 4.85, "below_conduction_edge_in_hse06_ev": -0.94, "notes_on_hse06": ["Here it lies within the conduction band."]}], "u_by_charge_in_hse06_ev": {"+1": -0.06, "0": 2.25, "−1": -0.27}, "states_in_hse06": [{"charge": "+3", "unpaired_electrons": 1, "carriers": "some trapped elsewhere in the film", "lowest_of_the_charges_tried_at_fermi_levels": "unknown, as one charge has no reliable energy", "formation_energy_in_r2scan_ev": 3.05, "correction_included_in_hse06_ev": 1.81, "bonds_of_the_added_C": "N at 1.15, Si at 1.85 Å", "atoms_with_most_spin": [{"atom": "N54", "spin": 0.77, "from_the_added_atom_angstrom": 5.5, "bonds": "Si at 1.69, Si at 1.69 Å"}], "other_minima": [{"uncorrected_energy_over_this_in_hse06_ev": 0.23, "unpaired_electrons": 1}], "unpaired_electrons_tried_in_either_method": [1], "starts": {"HSE06": 3, "r²SCAN": 24}, "largest_force_ev_per_angstrom": 0.012, "relaxed_positions_of_atoms_that_moved_over_0.15_angstrom": {"N1": [0.61, 8.65, 8.08], "N3": [5.31, 4.08, 6.18], "N7": [1.51, 10.32, 0.38], "N8": [8.13, 6.16, 10.16], "N16": [10.73, 8.92, 2.7], "N17": [2.78, 3.77, 5.57], "N22": [2.7, 5.01, 11.09], "N23": [4.0, 8.99, 1.0], "N29": [5.06, 4.07, 0.89], "N32": [3.07, 2.6, 1.94], "N35": [4.23, 4.05, 8.92], "N38": [0.36, 0.54, 8.92], "N39": [9.06, 3.98, 0.62], "N40": [11.12, 6.49, 10.25], "N42": [2.4, 6.62, 8.1], "N43": [2.65, 6.4, 4.93], "N47": [2.36, 7.78, 10.41], "N48": [8.99, 7.08, 1.49], "N51": [7.67, 1.92, 10.81], "N55": [0.19, 5.31, 5.6], "N56": [9.19, 8.78, 10.02], "N60": [5.21, 6.47, 10.19], "N63": [1.61, 1.89, 4.48], "Si66": [3.09, 9.32, 10.51], "Si70": [1.89, 5.16, 5.67], "Si78": [1.37, 6.34, 0.43], "Si82": [4.34, 4.96, 10.43], "Si83": [9.56, 7.15, 10.48], "Si84": [1.33, 7.57, 9.08], "Si90": [2.86, 1.62, 3.37], "Si91": [8.11, 5.34, 0.96], "Si94": [4.97, 7.57, 0.82], "Si97": [9.19, 2.55, 10.32], "Si99": [4.6, 2.39, 1.12], "Si106": [10.18, 9.55, 8.87], "C113": [2.27, 5.73, 7.39]}}, {"charge": "+2", "unpaired_electrons": 0, "carriers": "on or beside the defect", "lowest_of_the_charges_tried_at_fermi_levels": "unknown, as one charge has no reliable energy", "formation_energy_in_r2scan_ev": 2.41, "correction_included_in_hse06_ev": 1.05, "bonds_of_the_added_C": "N at 1.30, N at 1.46, Si at 1.84 Å", "other_minima": [{"uncorrected_energy_over_this_in_hse06_ev": 0.14, "unpaired_electrons": 0}, {"uncorrected_energy_over_this_in_hse06_ev": 1.11, "unpaired_electrons": 2, "carriers": "some trapped elsewhere in the film"}], "unpaired_electrons_tried_in_either_method": [0, 2], "starts": {"HSE06": 3, "r²SCAN": 35}, "largest_force_ev_per_angstrom": 0.019, "relaxed_positions_of_atoms_that_moved_over_0.15_angstrom": {"N1": [0.39, 8.59, 7.96], "N42": [2.03, 6.26, 7.8], "N47": [2.31, 7.44, 9.76], "N54": [0.91, 6.65, 1.83], "N60": [5.16, 6.44, 10.19], "Si70": [1.97, 5.38, 6.13], "Si78": [1.14, 6.24, 0.31], "Si82": [3.89, 5.31, 9.79], "Si84": [0.87, 7.24, 8.71], "Si106": [10.05, 9.48, 8.9], "C113": [2.84, 6.46, 8.8]}}, {"charge": "+1", "unpaired_electrons": 1, "carriers": "on or beside the defect", "lowest_of_the_charges_tried_at_fermi_levels": "unknown, as one charge has no reliable energy", "formation_energy_in_r2scan_ev": 2.53, "correction_included_in_hse06_ev": 0.31, "bonds_of_the_added_C": "N at 1.26, Si at 1.86 Å", "atoms_with_most_spin": [{"atom": "C113", "spin": 0.65}, {"atom": "N42", "spin": 0.11, "from_the_added_atom_angstrom": 1.3, "bonds": "C at 1.26, Si at 1.84, Si at 1.86 Å"}], "unpaired_electrons_tried_in_either_method": [1], "starts": {"HSE06": 2, "r²SCAN": 33}, "largest_force_ev_per_angstrom": 0.029, "relaxed_positions_of_atoms_that_moved_over_0.15_angstrom": {"N42": [2.01, 6.15, 7.65], "N43": [2.63, 6.46, 4.99], "N55": [0.19, 5.34, 5.71], "N60": [5.13, 6.49, 10.16], "Si70": [1.89, 5.37, 5.96], "Si82": [3.81, 5.44, 9.75], "C113": [3.19, 6.0, 8.09]}}, {"charge": "0", "unpaired_electrons": 0, "carriers": "on or beside the defect", "lowest_of_the_charges_tried_at_fermi_levels": "unknown, as one charge has no reliable energy", "formation_energy_in_r2scan_ev": 2.87, "bonds_of_the_added_C": "N at 1.28, Si at 1.86, Si at 1.87 Å", "other_minima": [{"uncorrected_energy_over_this_in_hse06_ev": 0.98, "unpaired_electrons": 2}], "unpaired_electrons_tried_in_either_method": [0, 2], "starts": {"HSE06": 2, "r²SCAN": 39}, "largest_force_ev_per_angstrom": 0.034, "relaxed_positions_of_atoms_that_moved_over_0.15_angstrom": {"N35": [4.26, 3.95, 8.93], "N42": [3.35, 5.98, 8.02], "N43": [2.6, 6.43, 4.89], "N55": [0.19, 5.32, 5.67], "N60": [5.12, 6.5, 10.15], "Si70": [1.91, 5.39, 5.97], "Si82": [3.75, 5.5, 9.65], "C113": [2.14, 6.15, 7.66]}}, {"charge": "−1", "unpaired_electrons": 1, "carriers": "on or beside the defect", "lowest_of_the_charges_tried_at_fermi_levels": "unknown, as one charge has no reliable energy", "formation_energy_in_r2scan_ev": 5.28, "correction_included_in_hse06_ev": 0.16, "bonds_of_the_added_C": "N at 1.37, Si at 1.79, Si at 1.80 Å", "atoms_with_most_spin": [{"atom": "N42", "spin": 0.4, "from_the_added_atom_angstrom": 1.4, "bonds": "C at 1.37, Si at 1.69 Å"}, {"atom": "C113", "spin": 0.36}], "other_minima": [{"uncorrected_energy_over_this_in_hse06_ev": -0.25, "unpaired_electrons": 1, "carriers": "some trapped elsewhere in the film"}, {"uncorrected_energy_over_this_in_hse06_ev": 0.78, "unpaired_electrons": 3, "carriers": "some trapped elsewhere in the film"}], "unpaired_electrons_tried_in_either_method": [1, 3], "starts": {"HSE06": 3, "r²SCAN": 38}, "largest_force_ev_per_angstrom": 0.012, "relaxed_positions_of_atoms_that_moved_over_0.15_angstrom": {"N35": [4.26, 3.94, 8.9], "N42": [3.49, 6.2, 8.03], "N43": [2.6, 6.39, 4.89], "N55": [0.21, 5.33, 5.69], "N60": [5.14, 6.47, 10.18], "Si70": [1.95, 5.4, 6.07], "Si82": [3.74, 5.53, 9.56], "C113": [2.17, 6.18, 7.67]}}, {"charge": "−2", "unpaired_electrons": 0, "carriers": "on or beside the defect", "lowest_of_the_charges_tried_at_fermi_levels": "unknown, as one charge has no reliable energy", "formation_energy_in_r2scan_ev": 7.54, "correction_included_in_hse06_ev": 0.65, "bonds_of_the_added_C": "N at 1.28, Si at 1.88, Si at 1.88 Å", "shortest_new_or_shortened_unbridged_contacts_between_the_films_cations": ["Si108–Si110 at 2.33 Å"], "other_minima": [{"uncorrected_energy_over_this_in_hse06_ev": 0.35, "unpaired_electrons": 2, "carriers": "some trapped elsewhere in the film"}], "unpaired_electrons_tried_in_either_method": [0, 2], "starts": {"HSE06": 2, "r²SCAN": 39}, "largest_force_ev_per_angstrom": 0.014, "relaxed_positions_of_atoms_that_moved_over_0.15_angstrom": {"N6": [0.6, 2.87, 6.75], "N17": [2.8, 3.87, 5.78], "N19": [3.74, 9.44, 9.03], "N20": [6.93, 7.92, 8.54], "N31": [5.05, 10.69, 6.81], "N34": [3.14, 1.54, 7.96], "N35": [4.33, 3.95, 9.05], "N42": [3.34, 5.93, 8.04], "N43": [2.64, 6.42, 4.95], "N51": [7.75, 1.54, 10.73], "N55": [0.21, 5.29, 5.63], "N58": [6.51, 10.35, 9.14], "N59": [4.92, 1.78, 10.34], "N60": [5.16, 6.49, 10.17], "N63": [1.68, 2.33, 4.14], "Si70": [1.93, 5.33, 5.98], "Si79": [3.58, 2.37, 9.32], "Si82": [3.78, 5.5, 9.68], "Si85": [5.08, 9.89, 8.33], "Si95": [11.14, 2.37, 3.61], "Si100": [10.31, 3.71, 6.12], "Si108": [3.25, 11.07, 6.65], "Si110": [2.02, 2.33, 5.85], "C113": [2.13, 6.1, 7.68]}}, {"charge": "−3", "unpaired_electrons": 1, "carriers": "some trapped elsewhere in the film", "lowest_of_the_charges_tried_at_fermi_levels": "unknown, as one charge has no reliable energy", "formation_energy_in_r2scan_ev": 10.81, "bonds_of_the_added_C": "N at 1.37, Si at 1.80, Si at 1.81 Å", "shortest_new_or_shortened_unbridged_contacts_between_the_films_cations": ["Si108–Si110 at 2.33 Å"], "atoms_with_most_spin": [{"atom": "N42", "spin": 0.42, "from_the_added_atom_angstrom": 1.4, "bonds": "C at 1.37, Si at 1.69 Å"}, {"atom": "C113", "spin": 0.36}], "trapped_pairs": [{"what": "a pair of electrons", "mainly_on": [{"atom": "N34", "share": 0.33, "from_the_added_atom_angstrom": 4.7, "bonds": "Si at 1.65, Si at 1.68 Å"}, {"atom": "Si110", "share": 0.12, "from_the_added_atom_angstrom": 4.2, "bonds": "N at 1.72, N at 1.76, N at 1.76, Si at 2.33 Å"}, {"atom": "Si108", "share": 0.11, "from_the_added_atom_angstrom": 5.2, "bonds": "N at 1.68, N at 1.82, N at 1.85, Si at 2.33 Å"}]}], "unpaired_electrons_tried_in_either_method": [1], "starts": {"HSE06": 1, "r²SCAN": 27}, "largest_force_ev_per_angstrom": 0.037, "relaxed_positions_of_atoms_that_moved_over_0.15_angstrom": {"N6": [0.6, 2.85, 6.74], "N19": [3.75, 9.49, 9.06], "N20": [6.92, 7.92, 8.54], "N31": [5.05, 10.69, 6.82], "N34": [3.11, 1.53, 7.96], "N35": [4.34, 3.93, 9.03], "N42": [3.47, 6.12, 8.05], "N43": [2.64, 6.37, 4.94], "N51": [7.75, 1.54, 10.73], "N55": [0.23, 5.3, 5.65], "N58": [6.52, 10.35, 9.14], "N59": [4.92, 1.77, 10.33], "N60": [5.17, 6.46, 10.19], "N63": [1.68, 2.34, 4.14], "Si70": [1.96, 5.34, 6.08], "Si79": [3.57, 2.36, 9.31], "Si82": [3.77, 5.51, 9.59], "Si85": [5.09, 9.86, 8.33], "Si95": [11.14, 2.38, 3.62], "Si108": [3.24, 11.05, 6.66], "Si110": [2.03, 2.33, 5.86], "C113": [2.14, 6.12, 7.69]}}]}